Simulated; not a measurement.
{"formula": "V3WTe7Se", "space_group": "R3m", "property": "Bader charges", "method": {"name": "r²SCAN+rVV10, with Bader's analysis of the density", "program": "our DFT code", "known_error": "In our tests on over 100 crystals, our DFT code's and VASP's mean charges of an element differed by 0.01 e in the median, and by about 0.3 e at most, in perchlorates, where our DFT code's match a calculation with all the electrons."}, "notes": ["Sites are numbered by element in the order of the structure's list, and are given only where an element's atoms differ by 0.05 e or more.", "A Bader charge is not an oxidation state: in a salt it's usually smaller, and in an alloy it also counts how the atoms share the space.", "Our own script averages the atoms' charges, and gives any maximum of the density on a bond between two like atoms of a non-metal or metalloid to those atoms.", "Electrons between the atoms, as in an electride, count as an atom's unless the density has a maximum there.", "The values leave out spin–orbit coupling.", "The remaining notes are on the crystal's structure and ground state.", "Without a U, r²SCAN+rVV10 can turn an insulating sulfide or selenide with moments into a metal, as r²SCAN did GaV₄S₈ in our tests, though most such metals had no gap in HSE06 either.", "r²SCAN+rVV10 can give a metal moments that are too large, or that the real one lacks, and can choose the wrong order."], "caution": "The crystal's structure or ground state is in some doubt; see the notes after the results.", "values": {"mean_charges_e": {"V": 1.16, "W": 0.73, "Te": -0.49, "Se": -0.78}, "charges_of_unlike_sites_e": {"V1": 1.11, "V2": 1.26, "V3": 1.11, "Te1": -0.36, "Te2": -0.36, "Te3": -0.56, "Te4": -0.56, "Te5": -0.51, "Te6": -0.56, "Te7": -0.52}, "mean_basin_volumes_Å3": {"V": 11.3, "W": 16.9, "Te": 32.0, "Se": 27.8}}, "structure": {"cell": {"a": 3.565, "c": 82.551}, "sites": [["V", "3a", 0, 0, 0], ["V", "3a", 0, 0, 0.2481], ["V", "3a", 0, 0, 0.5042], ["W", "3a", 0, 0, 0.7525], ["Te", "3a", 0, 0, 0.0642], ["Te", "3a", 0, 0, 0.1075], ["Te", "3a", 0, 0, 0.3122], ["Te", "3a", 0, 0, 0.3545], ["Te", "3a", 0, 0, 0.6032], ["Te", "3a", 0, 0, 0.8164], ["Te", "3a", 0, 0, 0.8586], ["Se", "3a", 0, 0, 0.564]], "relaxed_in": "r²SCAN+rVV10", "starting_structure": "a calculated one, made by putting other elements into a structure from the Materials Project or the Crystallography Open Database and relaxing it with the learned potential PET-OMat"}, "ground_state": {"method": "r²SCAN+rVV10", "program": "our DFT code", "energy_above_hull_meV_per_atom": 125, "magnetic_order": "ferrimagnetic", "kind_of_order_is_decided_in_this_method": false}, "notes_on_the_results": {"notes": ["The remaining notes are on the crystal's structure and ground state.", "The magnetic order is undecided, since the lowest states are too close to rank with confidence.", "The V ions lie on a symmetry axis and, by a rough count from the net moment, may have their d level partly filled, and no run started from a Jahn–Teller distortion that alternates from ion to ion. So r²SCAN+rVV10 could have missed a gap that needs such a distortion, or an order of the orbitals or charges."]}, "run_times": {"this_property": ["Our DFT code, r²SCAN+rVV10 single point with Bader charges (12 atoms, 392 k-points, spin-polarised): 80 s on 16 vCPUs (AMD EPYC)."]}}